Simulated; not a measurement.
{"formula": "Sr2Pd2Ga", "space_group": "Immm", "property": "relaxed structure and formation energy", "method": {"name": "r²SCAN", "program": "dft", "known_error": "On alloys and other crystals with few anions or none in our tests, it missed measured formation enthalpies by 0.05 eV per atom and volumes by 1.5% on average. Its competing phases and elements may have used any of our builds. Put on one zero, their energies agreed within 0.13 meV per atom in nine of ten, but about one magnetic run in fifty ended in another state."}, "notes": ["A learned potential took the relaxation's first steps, and DFT finished it. No distortion of lower symmetry was looked for, except any that an order of spins or orbitals brings, so the crystal may be unstable against one.", "The hull is built from a list of measured and predicted phases of these elements, in the same method. Most of those were relaxed by a learned potential and then loosely by DFT, which in a few left the potential's cell as it was.", "In our tests the cohesive energies of 22 transition metals missed by 0.4 eV per atom on average, and a compound carries its elements' errors in proportion.", "The states at the Fermi level are averaged over about 0.1 eV.", "The formation energy is relative to fcc Sr (ferromagnetic in r²SCAN, unlike the real metal; the moments lower that metal by about 8 meV per Sr atom), fcc Pd (ferromagnetic in r²SCAN, unlike the real metal; the moments lower that metal by about 10 meV per Pd atom) and α-Ga."], "values": {"formation_energy_eV_per_atom": -0.69, "energy_above_hull_meV_per_atom": 20, "cohesive_energy_eV_per_atom": 3.62, "band_gap_eV": 0.0, "states_at_fermi_level_per_eV_per_atom": 0.42, "unenhanced_sommerfeld_coefficient_mJ_per_K2_per_mol_of_atoms": 1.0, "density_g_per_cm3": 6.26, "volume_Å3_per_atom": 24.28, "magnetic_order": "none", "dimensions_of_bonding": 3, "is_polar": false, "nearest_neighbours_Å": {"Pd–Ga": 2.58, "Sr–Pd": 3.22}, "neighbours": {"Sr": "6 Pd (4 at 3.22 and 2 at 3.27 Å), 4 Ga (2 at 3.47 and 2 at 3.65 Å) and 5 Sr (1 at 3.70 and 4 at 3.80 Å)", "Pd": "2 Ga at 2.58 Å, 2 Pd at 2.83 and 3.04 Å and 6 Sr (4 at 3.22 and 2 at 3.27 Å)", "Ga": "4 Pd at 2.58 Å and 8 Sr (4 at 3.47 and 4 at 3.65 Å) [icosahedron]"}, "lowest_mixture_of_other_formulas": [{"formula": "Sr3Pd3Ga2", "space_group": "Pnma", "share_of_atoms": 0.8, "formation_energy_eV_per_atom": -0.717, "structure_is_from": "Alexandria"}, {"formula": "SrPd", "space_group": "Cmcm", "share_of_atoms": 0.2, "formation_energy_eV_per_atom": -0.606, "structure_is_from": "the Materials Project"}], "energy_above_that_mixture_meV_per_atom": 4}, "structure": {"cell": {"a": 4.318, "b": 5.862, "c": 9.593}, "sites": [["Sr", "4i", 0, 0, 0.3071], ["Pd", "4g", 0, 0.241, 0], ["Ga", "2b", 0, 0.5, 0.5]], "relaxed_in": "r²SCAN", "before_relaxation": {"source": "a calculated one from the Alexandria database", "space_group": "Immm", "cell": {"a": 4.311, "b": 5.925, "c": 9.71}, "sites": [["Sr", "4i", 0, 0, 0.3065], ["Pd", "4g", 0, 0.2444, 0], ["Ga", "2b", 0, 0.5, 0.5]]}}, "notes_on_the_results": {"notes": ["The crystal lies 20 meV per atom above another structure of this formula, one built by analogy with a form of Sr₂Pd₂In, in space group C2/c. That structure has a formation energy of −0.710 eV per atom and 24.0 Å³ per atom, and is listed with 10 atoms in its primitive cell. On its own mesh of k-points, that structure's gap is zero in r²SCAN.", "No lower state came from starting with parallel spins."]}, "run_times": {"relaxation_and_ground_state": ["The learned potential PET-MAD, first guess at the structure, which DFT may not use (5 atoms): 10 s on 4 vCPUs (Intel Xeon).", "r²SCAN single point, 5 runs (5 atoms): from 13 s (80 k-points, spin-polarised) to 32 s (800 k-points) on 4 vCPUs (Intel Xeon), summing to 1.8 min.", "r²SCAN relaxation (5 atoms, 320 k-points, 5 steps): 24 s on 4 vCPUs (Intel Xeon).", "r²SCAN relaxation (5 atoms, 800 k-points, 4 steps): 8 s on 16 vCPUs (AMD EPYC).", "r²SCAN single point with band energies (5 atoms, 432 k-points, bands at 327 k-points): 9 s on 16 vCPUs (Intel Xeon).", "Together these used 14 vCPU-minutes."]}}